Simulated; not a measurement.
{"formula": "Ca2FeSbO6", "space_group": "P2_1/m", "property": "band gap", "method": {"name": "HSE06, without phonons or spin–orbit coupling, but for the values that name the coupling", "program": "dft", "known_error": "In our tests on 44 magnetic insulators of 3d metals, HSE06 missed the measured gap, mostly an edge of absorption, by 0.7 eV on average, and was usually too wide."}, "notes": ["Whether the gap is direct is judged in the zone of the magnetic cell, which is twice as large as the crystal's primitive cell and folds its bands.", "Excitations within a partly filled d shell can absorb light far below this gap.", "That is with the moments along c, and is only an estimate, since a magnet's band edges may be other states in the two methods.", "The remaining notes are on the crystal's structure and ground state.", "r²SCAN+U can choose the wrong magnetic order, or give one to a crystal that really has none."], "caution": "The crystal's structure or ground state is in some doubt; see the notes after the results.", "values": {"band_gap_eV": 3.67, "gap_type": "direct", "least_direct_gap_eV": 3.67, "band_gap_with_spin_orbit_eV": 3.66, "sizes_of_the_largest_moments_within_atomic_spheres_μB": {"Fe": 4.01}}, "structure": {"cell": {"a": 5.437, "b": 7.712, "c": 5.592, "beta": 90}, "sites": [["Ca", "2e", 0.0167, 0.25, 0.5643], ["Ca", "2e", 0.4956, 0.25, 0.0423], ["Fe", "2a", 0, 0, 0], ["Sb", "2d", 0.5, 0, 0.5], ["O", "2e", 0.6002, 0.25, 0.4686], ["O", "2e", 0.9188, 0.25, 0.9743], ["O", "4f", 0.2087, 0.0474, 0.303], ["O", "4f", 0.3058, 0.0485, 0.7894]], "relaxed_in": "r²SCAN+U (U = 2.5 eV on Fe)", "starting_structure": "a calculated one from the Materials Project"}, "ground_state": {"method": "r²SCAN+U", "program": "dft", "energy_above_hull_meV_per_atom": 19, "band_gap_eV": 2.66, "band_gap_with_spin_orbit_eV": 2.66, "magnetic_order": "antiferromagnetic"}, "notes_on_the_results": {"notes": ["The gap with spin–orbit coupling is HSE06's, less the 0.01 eV that the coupling takes from the gap in r²SCAN+U on this structure.", "The remaining notes are on the crystal's structure and ground state.", "The crystal lies 19 meV per atom above another structure of this formula, one from the Materials Project in space group P2_1/c."]}, "run_times": {"this_property": ["HSE06 single point with band energies (40 atoms, 3×3×3 k-mesh, bands at 8 k-points, spin-polarised): 2.1 min on 32 vCPUs (Intel Xeon)."]}}